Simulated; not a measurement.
{"formula": "Zr3C2Bi", "space_group": "P6_3/mmc", "property": "orbital make-up of the electronic states", "method": {"name": "r²SCAN, with Löwdin's projections of the states", "program": "our DFT code", "known_error": "In our tests on 61 crystals, our DFT code and VASP agreed within 0.05 eV on a centre and 1 point on a share nine times in ten, but another choice of orbitals often changes a share by 10 to 60% of itself, and typically moves a centre by 0.1 eV, or by 0.3 for an early metal's d and 0.7 for a metal's p."}, "notes": ["Our DFT code projects the states on free atoms' orbitals, made orthogonal by Löwdin's method, and our own script averages over energy, so counts and shares are approximate.", "A shell's centre is the mean energy of the middle 80% of its filled states, over all its element's atoms, and its marks are the means around their 10% and 90% points. Its count includes its share of the bonds, so a formally empty shell has one too.", "Energies are from the Fermi level, and states are counted down to −17 eV. A shell may have gaps between its marks, so its centre is a mean and needn't be a level. Weight in a distant band can pull a mark far out, and the centre too.", "Densities of states are of both spins, and are converged to about 5%, except beside narrow peaks and in dips. Those at the Fermi level are averaged over about 0.1 eV, so beside a steep edge they take in its tail.", "The rest of the states lies in shells that aren't named, such as most elements' outer s, or in no orbital, as between the atoms. Most metals' empty p shells aren't projected on, so their neighbours' counts and shares take in part of that weight.", "These states are calculated without spin–orbit coupling, which would split Bi 6p."], "structure": {"cell": {"a": 3.424, "c": 19.898}, "sites": [["Zr", "2a", 0, 0, 0], ["Zr", "4f", "1/3", "2/3", 0.127], ["C", "4f", "1/3", "2/3", 0.5702], ["Bi", "2b", 0, 0, 0.25]], "relaxed_in": "r²SCAN", "starting_structure": "a calculated one from the Open Quantum Materials Database"}, "values": {"filled_shells": {"Zr 4d": {"electrons_per_atom": 2.9, "centre_eV": null, "lower_mark_eV": null, "upper_mark_eV": -0.7}, "C 2p": {"electrons_per_atom": 3.3, "centre_eV": -3.38, "lower_mark_eV": -4.8, "upper_mark_eV": -2.5}, "Bi 6s": {"electrons_per_atom": 1.7, "centre_eV": -11.76, "lower_mark_eV": -13.4, "upper_mark_eV": -7.7}, "Bi 6p": {"electrons_per_atom": 3.4, "centre_eV": -3.63, "lower_mark_eV": -6.3, "upper_mark_eV": -1.2}}, "states_at_the_fermi_level_per_eV_per_atom": 0.32, "mean_states_per_eV_per_atom_in_ranges_from_the_fermi_level": {"−1.5 to 0 eV": 0.25, "−0.3 to 0 eV": 0.33, "0 to 0.3 eV": 0.4, "0 to 1.5 eV": 0.51}, "shares_at_the_fermi_level_percent": {"Zr 4d": 67, "Bi 6p": 21, "C 2p": 7, "Bi 6s": 1, "the rest": 4}, "states_at_the_fermi_level_per_eV_per_atom_of_its_element": {"Zr 4d": 0.43, "C 2p": 0.063, "Bi 6s": 0.022, "Bi 6p": 0.41}}, "ground_state": {"method": "r²SCAN", "program": "our DFT code", "energy_above_hull_meV_per_atom": 0, "magnetic_order": "none"}, "notes_on_the_results": {"notes": ["Part of Zr 4d lies far down, among the s bands, which pull its lower mark down to −8.5 eV, and can pull its centre too, which comes out at −3.24 eV, so neither is given as a value.", "Within 1.5 eV of the Fermi level the density of states, per eV and atom and averaged over about 0.1 eV, is highest (0.73) at +1.35 eV. Within 1.5 eV of the Fermi level it is lowest (0.16) at −1.15 eV."]}, "run_times": {"this_property": ["Our DFT code, r²SCAN single point with density of states (12 atoms, 432 k-points, 1,936-point k-mesh for the density of states): 64 s on 4 vCPUs (Intel Xeon Platinum 8375C)."]}}